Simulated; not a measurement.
{"formula": "CaSbS2I", "space_group": "C2/m", "property": "Mössbauer parameters", "of": {"nucleus": "121Sb"}, "method": {"name": "r²SCAN+rVV10", "program": "dft", "known_error": "In our tests its isomer shifts missed 16 measured ones by 0.5 mm/s on average, and its quadrupole couplings missed 83 measured ones of various elements, three of them Sb's, by 10% in the median."}, "notes": ["The parameters are for atoms at rest. Velocities are for the γ ray of 37.13 keV. The coupling is eQVzz, for the ground level's tabulated quadrupole moment Q of −543 mb (Stone, IAEA, INDC(NDS)-0833, 2021).", "The isomer shift is against InSb, from the density at the nucleus by a straight line that is fitted to the measured shifts of 16 sites. In our tests that line put InSb itself at +0.47 mm/s, and not at zero. How well it ranks similar crystals hasn't been tested.", "Spin–orbit coupling is left out, which can move the gradients at and beside Sb and I. In our tests it moved some heavy elements' by next to nothing, and Bi's in Bi₂Se₃ by over half.", "The remaining notes are on the crystal's structure and ground state.", "The gap in r²SCAN+rVV10 is typically 20 to 30% too narrow, by our tests.", "With spin–orbit coupling a gap in r²SCAN+rVV10 is usually too narrow, so it needn't be nearer the real one than the gap without."], "values": {"sites": {"Sb": {"isomer_shift_mm_per_s": -6.43, "quadrupole_coupling_mm_per_s": 10.21, "Vzz_1e21_V_per_m2": -23.3, "asymmetry": 0.07, "Vzz_axis": "at 21° to its shortest bond (to S)"}}}, "structure": {"cell": {"a": 13.618, "b": 4.057, "c": 10.27, "beta": 94.11}, "sites": [["Ca", "2a", 0, 0, 0], ["Ca", "2c", 0, 0, 0.5], ["Sb", "4i", 0.293, 0, 0.1758], ["S", "4i", 0.0901, 0, 0.7614], ["S", "4i", 0.3526, 0, 0.9546], ["I", "4i", 0.359, 0, 0.5991]], "relaxed_in": "r²SCAN+rVV10", "starting_structure": "a calculated one, made by putting other elements into a structure from the Materials Project or the Crystallography Open Database and relaxing it with the learned potential PET-OMat"}, "ground_state": {"method": "r²SCAN+rVV10", "program": "dft", "energy_above_hull_meV_per_atom": 25, "magnetic_order": "none"}, "notes_on_the_results": {"notes": ["By Löwdin's projections, Sb's valence shell holds 1.87 s and 2.31 p electrons, of which the p orbital along the axis of Vzz holds 0.88 electrons, and the two across it 0.72 each on average. These counts move charge from anions to cations, so they compare only between sites with like neighbours, and to about 0.03 electron. In our tests an imbalance of under 0.2 electron followed the gradient poorly. In a few test crystals an s electron was worth about −19 mm/s of shift, and a p electron +1."]}, "run_times": {"this_property": ["r²SCAN+rVV10 single point with electric field gradients (10 atoms, 144 k-points): 10 s on 16 vCPUs (Intel Xeon).", "r²SCAN+rVV10 single point (10 atoms, 144 k-points): 15 s on 16 vCPUs (Intel Xeon).", "Together these used 6.7 vCPU-minutes."]}}